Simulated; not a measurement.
{"formula": "CaPd4ZnSn2", "space_group": "R-3m", "property": "Mössbauer parameters", "of": {"nucleus": "119Sn"}, "method": {"name": "r²SCAN", "program": "dft", "known_error": "In our tests its isomer shifts missed 27 measured ones by 0.12 mm/s on average, and its splittings were typically a quarter off, and too large for tin(II)."}, "notes": ["The parameters are for atoms at rest. Velocities are for the γ ray of 23.87 keV. The splitting has the sign of eQVzz, for the excited level's tabulated quadrupole moment Q of −132 mb (Stone, IAEA, INDC(NDS)-0833, 2021).", "The isomer shift is against CaSnO₃ or SnO₂, from the density at the nucleus by a straight line that is fitted to the measured shifts of 27 sites. How well it ranks similar crystals hasn't been tested.", "Spin–orbit coupling is left out, which can move the gradients at and beside Sn. In our tests it moved some heavy elements' by next to nothing, and Bi's in Bi₂Se₃ by over half."], "structure": {"cell": {"a": 4.532, "c": 24.696}, "sites": [["Ca", "3a", 0, 0, 0], ["Pd", "6c", 0, 0, 0.1327], ["Pd", "6c", 0, 0, 0.3993], ["Zn", "3b", 0, 0, 0.5], ["Sn", "6c", 0, 0, 0.2456]], "relaxed_in": "r²SCAN", "starting_structure": "a calculated one from the Alexandria database"}, "values": {"sites": {"Sn": {"isomer_shift_mm_per_s": 1.64, "quadrupole_splitting_mm_per_s": -0.82, "Vzz_1e21_V_per_m2": 9.94, "asymmetry": 0, "Vzz_axis": "along c (towards a neighbouring Pd)"}}}, "ground_state": {"method": "r²SCAN", "program": "dft", "energy_above_hull_meV_per_atom": 61, "magnetic_order": "none"}, "notes_on_the_results": {"notes": ["By Löwdin's projections, Sn's valence shell holds 1.40 s and 3.02 p electrons, of which the p orbital along the axis of Vzz holds 0.98 electrons, and the two across it 1.02 each on average. These counts move charge from anions to cations, so they compare only between sites with like neighbours, and to about 0.03 electron. In our tests an imbalance of under 0.2 electron followed the gradient poorly. In a few test crystals an s electron was worth about +3.6 mm/s of shift, and a p electron −0.4."]}, "run_times": {"this_property": ["r²SCAN single point with electric field gradients, 2 runs (8 atoms): 9 s (1,372 k-points) and 22 s (2,916 k-points) on 16 vCPUs (AMD EPYC).", "r²SCAN single point (8 atoms, 722 k-points): 28 s on 4 vCPUs (AMD EPYC).", "Together these used 10 vCPU-minutes."]}}